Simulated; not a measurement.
{"formula": "BaNiO2", "space_group": "Cmcm", "property": "point defect", "of": {"defect": "Pr on Ba's site"}, "method": {"name": "r²SCAN supercell at one k-point, searched from several starting structures in PBEsol, relaxed in VASP, given its energies by single points in our DFT code, corrected for its size, and set against HSE06's band edges, with the 4f electrons of Pr held in the core, as many as Pr³⁺ has", "program": "VASP 6.6.1 for the supercells' structures, with our DFT code for their energies, our DFT code for the band edges and the permittivity, and pydefect 0.10.1 for the correction", "known_error": "This sort of defect wasn't checked systematically, but donors' levels deeper than 0.1 eV were 0.4 eV from measured ones on average, and anion vacancies' 0.6 eV; any level at which the 4f shell of Pr gains or loses an electron is missing, and so is any charge that needs one; formation energies were 0.5 eV off for Schottky and Frenkel pairs, nearly all in halides, and a like calculation of neutral oxygen vacancies was 0.8 eV off. All those tests but the oxygen vacancies' had VASP's energies for the supercells, and not our DFT code's. The cells weren't relaxed again in our DFT code, which would usually change the energies only slightly."}, "notes": ["Charges from +1 to −1 were calculated, in a supercell of 48 atoms whose images lie 9.5 Å apart. There, at one mean-value k-point, away from Γ, VASP relaxed eight defect structures with PBEsol, and then, with r²SCAN, the best at each charge that the defect held. A relaxation stops, often at its first step in the second functional, once it is predicted to gain under 4 meV more in the first or 8 meV in the second, and that gain is counted. One that runs out of steps may have up to 50 meV left. The size correction (after Kumagai and Oba) uses a static permittivity of 11 to 74 by axis."], "caution": "Some of these results are doubtful; see the notes after them.", "structure": {"cell": {"a": 5.707, "b": 9.254, "c": 4.75}, "sites": [["Ba", "4c", 0, 0.3449, 0.25], ["Ni", "4a", 0, 0, 0], ["O", "8g", 0.2192, 0.0795, 0.25]], "relaxed_in": "r²SCAN", "starting_structure": "a calculated one from the Materials Project"}, "values": {"host_band_gap_eV": 2.68, "stable_charges": [1, 0], "further_charges_may_be_stable": true, "transition_levels": [{"charges": "+1/0", "above_valence_band_eV": null, "below_conduction_band_eV": null}], "formation_energy_with_fermi_level_at_valence_band_top_eV": {"+1": -0.19, "0": null}, "formation_energy_with_fermi_level_in_mid_gap_eV": 1.15, "growth_for_these_energies": {"favours_the_defect": "most", "chemical_potentials_from_elements_at_0_K_eV": {"Pr": -5.38, "Ba": -3.58}, "in_equilibrium_with": ["elemental Ni", "solid Pr₂NiO₄ from the Materials Project"]}}, "ground_state": {"method": "r²SCAN", "program": "our DFT code", "energy_above_hull_meV_per_atom": 0, "magnetic_order": "none"}, "notes_on_the_results": {"notes": ["Aligned by the mean electrostatic potential, HSE06's valence-band top lies 1.36 eV below r²SCAN's, and its conduction-band bottom 0.50 eV above r²SCAN's, whose gap is 0.82 eV with the supercell's settings. Unless it is said below, a deep level stays put while those edges move, so its depth changes by that edge's shift.", "The formation energies and levels are from single points in our DFT code with r²SCAN, at the same k-point, on the structures that VASP relaxed: the perfect cell's and the defect's at a charge of +1. The elements' energies are our DFT code's too, as the chemical potentials are. The structures, the spins, the orbitals that decide which states count and the band masses are VASP's. So are r²SCAN's own gap and band edges above. Our DFT code holds the 4f electrons of Pr in the core too, with an f projector that was set by agreement with VASP.", "The level (+1/0) isn't settled: at a charge of 0, not every starting structure settled in the search for a distortion that traps its electron. It isn't known whether the defect can turn negative.", "At a charge of +1, it has 6 O at 2.47 to 2.58 Å, where Ba had 8 O at 2.70 to 2.95 Å (of which 2 O are now 3.35 Å away), and lies 0.4 Å off the site.", "The 4f electrons of Pr are held in the core, so any band edge, level or trapping that they would bring is left out. At a charge of −1 the extra electrons spread widely from each of the search's usual starting structures that settled in PBEsol, whose conduction band lies too low. So four distorted starting structures were relaxed again at a k-point where that band lies 0.15 eV higher. None gave a settled structure with those electrons localised in the gap. A DX centre isn't ruled out.", "These further numbers aren't settled. At a charge of 0 the search for a trapped electron found one that is bound by 0.65 eV, but its level reached the gap's other edge, where this method can't follow it. The distortion that traps the electron costs 0.67 eV, so that its light would peak at 1.36 eV. With a calculated band mass of 1.4 free-electron masses, a hydrogen-like model would bind the electron at a charge of 0 by roughly 0.038 eV.", "These numbers aren't settled, and are only for information. With the Fermi level at the valence-band top, the formation energy came out at 2.45 eV or less at a charge of 0. A bound isn't a run's energy, but that of the next charge with a weakly bound carrier added.", "O₂ is taken as no richer than at 1000 K and 1 bar, and all else is at 0 K. With the Fermi level less than 0.19 eV above the valence-band top its energy is below zero, so it would form until it had pushed the Fermi level back.", "Places off the site weren't searched at a charge of +1, and so small an ion may lie lower at one. Only the nearest neighbours are listed, so longer bonds may be left out. The host's Ni may turn high-spin beside a defect, which wasn't sought, so lower states may have been missed. In such a compound of Ni, HSE06's gap may be too wide as well as too narrow, and the levels' depths err with it. The edges' error also passes into the formation energies of charged states, and of those with a shallow or localised carrier.", "The remaining notes are on the crystal's structure and ground state.", "At its size, the gap in r²SCAN is typically 20 to 40% too narrow, by our tests, and can be under half the real one."]}, "run_times": {"this_property": ["Our DFT code, r²SCAN single point, 2 runs: 6 s (8 atoms, 72 k-points) and 11 s (48 atoms, 1 k-point) on 4 vCPUs.", "Our DFT code, r²SCAN single point (48 atoms, 1 k-point, charged cell): 24 s on 16 vCPUs (Intel Xeon).", "Our DFT code, HSE06 single point with band energies (8 atoms, 126 k-points, bands at 5 k-points): 72 s on 16 vCPUs (AMD EPYC).", "Our DFT code, r²SCAN single point with band energies (8 atoms, 180 k-points, bands at 4 k-points): 7 s on 4 vCPUs (AMD EPYC).", "Our DFT code, r²SCAN DFPT Γ-point phonons, permittivity and Born charges with their ground state (8 atoms, 216 k-points, further k-points of its own for the field's response): 41 s on 16 vCPUs (AMD EPYC).", "Our DFT code, r²SCAN DFPT Γ-point phonons with their ground state (8 atoms, 756 k-points): 35 s on 16 vCPUs (AMD EPYC).", "pydefect, finite-size charge corrections, 14 runs: 2 to 3 s each on 4 vCPUs, summing to 31 s.", "Its runs, timed or not, include those on the perfect crystal, and any on an element, but not those behind its hull of competing phases."]}}